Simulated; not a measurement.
{"formula": "Ga0.625Fe0.375P", "space_group": "F-43m", "property": "random alloy", "of": {"alloy": "Ga1-xFexP", "x": 0.375}, "method": {"name": "r²SCAN on a special quasirandom cell of 64 atoms, at 0 K and without the entropy of mixing; the gap is HSE06's without spin–orbit coupling, from that cell's highest filled level to its lowest empty one", "program": "The DFT code, and icet 4.0 for the arrangement", "known_error": "In our tests on 44 magnetic insulators of 3d metals, HSE06 missed the measured gap, mostly an edge of absorption, by 0.7 eV on average, and was usually too wide."}, "notes": ["The gap is that of one small arrangement, whose outermost levels may lie on a few atoms, so it can differ in a larger cell.", "The cell's spins were started in the antiferromagnetic order that was found for FeP. No other start was tried, so a lower state may exist, and a real alloy's spins may be disordered. The mixing energy is taken from each end member's own lowest state, which for GaP has no moments.", "Without a U, r²SCAN's gap in a compound with moments on an open d shell can be several times too narrow, or missing.", "HSE06 can hold up the moments of an open d shell, and open a false gap in a compound that is really a metal, or make a real gap far too wide.", "r²SCAN can choose the wrong magnetic order for an end member, or give one to a crystal that really has none.", "The distances are means over each shared site's 4 nearest atoms.", "r²SCAN puts the magnetic metals Cr, Fe and Co too low in energy beside many of their compounds, so one that has been made can seem unstable, most of all where that element is among its competing phases. In our tests, the formation energies of CoSb, Co₂P, Zr₂Co, HfCo₂, FeGe, FeSi and Cr₃Si lay about 0.1 to 0.2 eV per atom above measured ones, but those of Pt's alloys with Cr or Fe (CrPt₃, FePt, FePt₃ and Fe₃Pt) lay about as far below."], "caution": "Some of these results are doubtful; see the notes after them.", "structure": {"cell": {"a": 5.414}, "sites": [[{"Ga": 0.625, "Fe": 0.375}, "4a", 0, 0, 0], ["P", "4c", 0.25, 0.25, 0.25]], "relaxed_in": "r²SCAN", "starting_structure": "one between the relaxed GaP and FeP, both begun in the structure of GaP, which is a measured one from the Crystallography Open Database"}, "values": {"band_gap_eV": 0.92, "mixing_energy_meV_per_atom": 54.0, "interaction_parameter_eV_per_shared_site": 0.461, "formation_energy_eV_per_atom": -0.246, "net_spin_moment_μB_per_atom": null, "mean_sizes_of_spin_moments_in_atomic_spheres_μB": {"Fe": 3.25}, "density_g_per_cm3": 4.0, "volume_Å3_per_atom": 19.84, "volume_above_vegards_law_percent": 5.0, "mean_nearest_neighbour_distances_Å": {"Ga–P": 2.36, "Fe–P": 2.32}}, "ground_state": {"method": "r²SCAN", "program": "dft", "energy_above_hull_meV_per_atom": 251}, "notes_on_the_results": {"notes": ["FeP relaxes far from this structure, into space group I-4m2, and the mixing energy and Vegard's law are taken from that form.", "By a learned potential, FeP would distort in this structure and gain 203 meV per atom. Its energy and volume leave that out, while the alloy's cell was free to distort, so the mixing energy may be too low, and the departure from Vegard's law may be the distortion's.", "Among measured and predicted phases the hull is of GaP (F-43m) and FeP (Pnma), and lies 197 meV per atom below those end members.", "The cell's net moment of 0.16 μB per atom doesn't count as a value, since it depends on how this one arrangement shares the atoms between the two directions of spin.", "The structure is the supercell's average, in GaP's symmetry, and the atoms lie up to 0.15 Å from its sites. A learned potential took the relaxation's first steps, and DFT finished it.", "The formation energy is relative to ferromagnetic bcc Fe, α-Ga and black P (measured enthalpies usually start from red P or else from white P, which lies higher)."]}, "run_times": {"this_property": ["r²SCAN single point, 2 runs (2 atoms): 5 s (1,024 k-points) and 6 s (6×6×6 k-mesh, spin-polarised) on 4 vCPUs (Intel Xeon).", "r²SCAN relaxation (2 atoms, 6×6×6 k-mesh, 4 steps): 5 s on 4 vCPUs (Intel Xeon).", "r²SCAN single point with band energies, 3 runs (2 atoms, 6×6×6 k-mesh): from 4 s (bands at 69 k-points) to 5 s (bands at 13 k-points) on 4 vCPUs (Intel Xeon), summing to 13 s.", "The learned potential PET-OMat, first guess at the structure, which DFT may not use (2 atoms): 13 s on 4 vCPUs (AMD EPYC).", "r²SCAN single point, 23 runs: from 3 s (2 atoms, 12×12×12 k-mesh, light settings) to 30 s (8 atoms, 600 k-points, spin-polarised) on 4 vCPUs (Intel Xeon), summing to 3.9 min.", "r²SCAN single point (64 atoms, 72 k-points, spin-polarised): 2.9 min on 16 vCPUs (AMD EPYC).", "r²SCAN relaxation, 11 runs: from 5 s (2 atoms, 11×11×11 k-mesh, 2 steps) to 40 s (4 atoms, 576 k-points, spin-polarised, 6 steps) on 4 vCPUs (Intel Xeon), summing to 2.9 min.", "r²SCAN relaxation, 5 runs (spin-polarised): from 13 s (4 atoms, 3,584 k-points, 5 steps) to 15 min (64 atoms, 36 k-points, 7 steps) on 16 vCPUs, summing to 16 min.", "r²SCAN single point with band energies, 3 runs (spin-polarised): from 10 s (4 atoms, 3,150 k-points, bands at 288 k-points) to 9.2 min (64 atoms, 72 k-points, bands at 107 k-points) on 16 vCPUs (AMD EPYC), summing to 15 min.", "The learned potential PET-OMat, relaxations of the shaken end members, with the choice of their supercell (64 atoms): 90 s on 4 vCPUs (Intel Xeon).", "icet and the learned potential PET-OMat, search for a special quasirandom structure, and its relaxation to start DFT from (64 atoms): 53 s on 4 vCPUs (Intel Xeon).", "r²SCAN relaxation, with its SCF unconverged (64 atoms, 36 k-points, spin-polarised): 39 min on 16 vCPUs (AMD EPYC).", "r²SCAN relaxation, unconverged (64 atoms, 36 k-points, spin-polarised, 6 steps): 2.7 h on 32 vCPUs (Intel Xeon).", "HSE06 single point with band energies, 3 runs (64 atoms, 4 k-points, spin-polarised): from 6.8 min to 13 min (both of those: bands at 3 k-points) on 32 vCPUs (Intel Xeon), summing to 32 min.", "HSE06 single point (64 atoms, 4 k-points, spin-polarised): 3.4 min on 32 vCPUs (Intel Xeon).", "Together these used 127 vCPU-hours.", "Its runs, timed or not, include those on its pure end members."]}}